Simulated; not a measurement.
{"formula": "CaLaPH2", "space_group": "Cmcm", "property": "band gap", "method": {"name": "HSE06, without phonons or spin–orbit coupling, but for the values that name the coupling", "program": "dft", "known_error": "In our tests on 150 semiconductors to which it gave 1 to 4 eV, HSE06 missed the measured gap by 0.3 eV on average, and was up to about 1 eV too narrow in ionic ones."}, "notes": ["Coordinates of k are in the reciprocal axes of the conventional cell."], "values": {"band_gap_eV": 1.06, "gap_type": "indirect", "valence_top_at": "zone-boundary point k = (0, 1, 0)", "conduction_bottom_at": "Γ", "least_direct_gap_eV": 1.11, "least_direct_gap_at": "zone-boundary point k = (0, 1, 0)", "band_gap_with_spin_orbit_eV": 1.06}, "structure": {"cell": {"a": 4.004, "b": 11.962, "c": 7.432}, "sites": [["Ca", "4a", 0, 0, 0], ["La", "4c", 0, 0.2618, 0.25], ["P", "4c", 0, 0.5704, 0.25], ["H", "8f", 0, 0.1866, 0.5714]], "relaxed_in": "r²SCAN", "starting_structure": "a calculated one from the Alexandria database"}, "ground_state": {"method": "r²SCAN", "program": "dft", "energy_above_hull_meV_per_atom": 55, "band_gap_eV": 0.78, "magnetic_order": "none"}, "notes_on_the_results": {"notes": ["Spin–orbit coupling doesn't change the gap in r²SCAN on this structure, and so is taken not to change HSE06's."]}, "run_times": {"this_property": ["HSE06 single point with band energies (10 atoms, 96 k-points, bands at 1 k-point): 18 s on 16 vCPUs (Intel Xeon).", "r²SCAN+SOC single point with band energies (10 atoms, 96 k-points, with a search for the band edges over many further k-points): 12 s on 16 vCPUs (Intel Xeon).", "Together these used 8.0 vCPU-minutes.", "Of these, the runs added for a study of the band edges with spin–orbit coupling (methods run: r²SCAN+SOC) used 3.2 vCPU-minutes.", "A calculation may also rest on runs that weren't added for it."]}}